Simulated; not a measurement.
{"formula": "Sr7GeN6", "space_group": "Pbcn", "property": "point defect", "of": {"defect": "Sb on Ge's site"}, "method": {"name": "r²SCAN supercell at one k-point, searched from several starting structures in PBEsol, corrected for its size, and set against HSE06's band edges", "program": "VASP 6.6.1, with our DFT code for the band edges and the permittivity, and pydefect 0.10.1 for the correction"}, "notes": ["Charges from +1 to −1 were calculated, in a supercell of 112 atoms whose images lie 13.1 Å apart. There, at one mean-value k-point, away from Γ, VASP relaxed eleven defect structures with PBEsol, and then, with r²SCAN, the best at each charge that the defect held. A relaxation stops, often at its first step in the second functional, once it is predicted to gain under 4 meV more in the first or 8 meV in the second, and that gain is counted. One that runs out of steps may have up to 50 meV left. The size correction (after Kumagai and Oba) uses a static permittivity of 17 to 20 by axis.", "Aligned by the mean electrostatic potential, HSE06's valence-band top lies 0.53 eV below r²SCAN's, and its conduction-band bottom 0.03 eV below r²SCAN's, whose gap is 1.65 eV with the supercell's settings. Unless it is said below, a deep level stays put while those edges move, so its depth changes by that edge's shift.", "Only the nearest neighbours are listed, so longer bonds may be left out.", "The remaining notes are on the crystal's structure and ground state.", "The gap in r²SCAN is typically 20 to 30% too narrow, by our tests."], "caution": "Some of these results are doubtful; see the notes after them.", "values": {"host_band_gap_eV": 2.15, "stable_charges": [1, 0], "transition_levels": [{"charges": "+1/0", "above_valence_band_eV": 2.14, "below_conduction_band_eV": 0.01, "kind": "shallow donor"}], "formation_energy_with_fermi_level_at_valence_band_top_eV": {"+1": 1.74, "0": 3.88, "-1": 6.51}, "formation_energy_with_fermi_level_in_mid_gap_eV": 2.82, "growth_for_these_energies": {"chemical_potentials_from_elements_at_0_K_eV": {"Sb": -3.07, "Ge": -1.08}, "in_equilibrium_with": ["solid Sr₂N from the Materials Project", "solid Sr₃GeN₃ from OQMD", "solid Sr₃SbN from the Materials Project"]}}, "structure": {"cell": {"a": 11.555, "b": 6.565, "c": 13.832}, "sites": [["Sr", "4c", 0, 0.0624, 0.25], ["Sr", "8d", 0.0383, 0.2367, 0.5211], ["Sr", "8d", 0.205, 0.3914, 0.1228], ["Sr", "8d", 0.2253, 0.3555, 0.8741], ["Ge", "4c", 0, 0.5725, 0.25], ["N", "8d", 0.0448, 0.4043, 0.3559], ["N", "8d", 0.1264, 0.2572, 0.7091], ["N", "8d", 0.1661, 0.0945, 0.9975]], "relaxed_in": "r²SCAN", "starting_structure": "a measured one from the Crystallography Open Database"}, "ground_state": {"method": "r²SCAN", "program": "our DFT code", "energy_above_hull_meV_per_atom": 0, "magnetic_order": "none"}, "notes_on_the_results": {"notes": ["The level (+1/0) is shallow: no deeper state of its electron was found by a search that began in PBEsol, and a hydrogen-like model with a calculated band mass of 0.31 free-electron masses binds it by roughly 0.012 eV. No negative state was found to be stable in the gap (though the crossing (+1/−1) lies only 0.23 eV inside the conduction band).", "At a charge of +1, it has 4 N at 2.01 Å, where Ge had 4 N at 1.92 Å.", "At a charge of −1 it or the atoms near it can rearrange, but the best such structure that was found misses being stable by 0.47 eV where it comes nearest: it has 4 N at 2.10 to 2.45 Å, where Ge had 4 N at 1.92 Å, and lies 0.3 Å off the site, and one N atom has moved 1.2 Å off its site.", "By these energies the crystal can't form from N₂ at 1000 K and 1 bar (−1.03 eV for N), so the growth that needs the least of that gas is taken, whether or not it is the best.", "At a charge of −1 the extra electrons spread widely from each of the search's usual starting structures that settled in PBEsol, whose conduction band lies too low. So four distorted starting structures were relaxed again at a k-point where that band lies 0.57 eV higher. The lowest structure that kept those electrons localised was relaxed in r²SCAN at the usual k-point, and kept them there too."], "on_the_method": {"known_error": "Twenty donors' levels were 0.15 eV from measured ones on average, but the seven deeper than 0.1 eV were 0.4 off and the worst 1.4; formation energies were 0.5 eV off for Schottky and Frenkel pairs, nearly all in halides, and a like calculation of neutral oxygen vacancies was 0.8 eV off."}}, "run_times": {"this_property": ["Our DFT code, r²SCAN single point (56 atoms, 8 k-points): 30 s on 4 vCPUs (AMD EPYC).", "Our DFT code, HSE06 single point with band energies (56 atoms, 6 k-points, bands at 1 k-point): 3.9 min on 32 vCPUs (AMD EPYC).", "Our DFT code, r²SCAN single point with band energies (56 atoms, 45 k-points, bands at 4 k-points): 21 s on 16 vCPUs (AMD EPYC).", "Our DFT code, r²SCAN DFPT Γ-point phonons, permittivity and Born charges with their ground state (56 atoms, 16 k-points, further k-points of its own for the field's response): 6.5 min on 16 vCPUs (AMD EPYC).", "pydefect, finite-size charge corrections, 12 runs: 2 to 4 s each on 4 vCPUs (AMD EPYC), summing to 30 s.", "Its runs, timed or not, include those on the perfect crystal, and any on an element, but not those behind its hull of competing phases."]}}